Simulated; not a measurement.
{"step": "C• + H₂ → C–H + H", "site": "a dangling bond on C, backed by three Si", "place": "0.8 Å into the 4H-SiC from interface 2, the C face, (000-1), of 4H-SiC under SiO₂", "stack": "SiO₂ on the polar faces of 4H-SiC", "series": ["a molecule that passivates one dangling bond and frees an H atom (at H187, a dangling bond on C, backed by three Si) in a stack of SiO₂ on the polar faces of 4H-SiC, by the molecule", "the step X• + H₂ → X–H + H (X is the site's own atom), at the dangling bonds in a stack of SiO₂ on the polar faces of 4H-SiC"], "model": "The clean cell has 282 atoms and is 11.1 × 11.1 Å in the plane. It repeats 15 Å of 4H-SiC and 11 Å of amorphous SiO₂, with no vacuum. In the plane the 4H-SiC has r²SCAN's lattice constant (a = 3.078 Å). The film is one small, fully bonded network of about 2.2 g/cm³, which stands in for the glass. Interface 1 has 11 Si–O bonds to the film, with one C adatom on three Si. Interface 2 has eight C–Si and three C–O bonds to the film. The cell is one of 48 networks that were annealed by switching bonds under a model of springs, with eight H atoms on chosen sorts of site. The learned potential PET-MAD relaxed the lowest, and r²SCAN chose among eight for a low energy, a clean gap, a small field in the channel and a usual density. The cell was aged until 47 anneals and pushes with PET-MAD proposed nothing that r²SCAN put 0.01 eV lower. r²SCAN then relaxed its atoms and its period. A real interface has many local structures, and this is only one.", "method": "Plane-wave PAW DFT in our DFT code, with waves that fade out about a cutoff of 510 eV and end at 561, the one k-point (¼, ¼, ¼) and 0.01 eV of Gaussian smearing. A model of springs sketched routes for this step, with its possible partners and the sides from which they meet. PET-MAD and another learned potential followed those, and proposed 3 routes. The meta-GGA r²SCAN took a single point at each one's top, and relaxed the ends of each, with all atoms free in a fixed lattice. It ran a climbing-image nudged elastic band of five inner images on 1 of them. The screened hybrid HSE06 then relaxed that route's ends and band again. The values in the double range-separated hybrid HISS and the long-range corrected hybrid LC-ωPBE are single points on HSE06's structures. The values in r²SCAN+rVV10 and the GGA RPBE are single points on r²SCAN's structures. The periodic images of each stage's fitted dipole are removed by this study's own model of layered dielectrics. Every functional's start, top and end were solved with a search for lower electronic states. This is one step at one site of one model, and another mechanism can be lower. The energies have no vibrations, tunnelling or temperature.", "known_errors": "Against 10 measured activation energies of H₂'s reaction with dangling bonds and of the H's loss, with zero-point terms, HSE06 was 0.35 eV off on average (16% of their size). That missed our marks, but beat predicting no change between like cases. The others' mean misses were: HISS 0.36 eV (17%), r²SCAN 0.39 eV (18%). At the Si and Ge of a channel, its barriers counted from H₂ in the gas were on average 0.33 eV too low (21%), and its energies to free an H atom 0.48 eV too high (18%). Some of the measured barriers count from H₂ dissolved in the oxide, which could move that first error by 0.1 eV (6%) either way. Those are all in Si, SiGe, SiC or SiO₂, and no other material's, passivant's or step's energy was checked. In 162 cases drawn at random, a wider search from another seed found a top over 0.1 eV lower in r²SCAN for 11, by up to 1.05 eV (65% of its barrier). In 124 cases, VASP's r²SCAN barrier on the same structures differed by 0.01 eV on average (0.9%). A site alone was relaxed once from the clean stack's structure, with no search for lower forms. ", "notes": ["In r²SCAN another route's end, with the products placed otherwise, lies 0.22 eV under this one's, so the barrier from there is that much higher."], "conventions": "The reaction energy is the end's less the start's. Each is this route's own local minimum, with the reactants or the products side by side, and their lowest form can lie well under it. Atoms keep their numbers in the clean stack, but for added ones and the site's own H, which follow those, and z runs across the layers. Each near atom is given in one periodic image, so a bond may cross the cell's edge. An IAO charge is an atom's charge in our DFT code's intrinsic atomic orbitals.", "bonds_in_HSE06": {"broken": ["H283–H284"], "formed": ["C2–H283"]}, "barrier_eV": {"HSE06": 0.15, "HISS": 0.25, "LC-ωPBE": 0.2, "r²SCAN": 0.16, "r²SCAN+rVV10": 0.15, "RPBE": 0.12}, "reverse_barrier_eV": {"HSE06": 0.15, "HISS": 0.25, "LC-ωPBE": 0.28, "r²SCAN": 0.1, "r²SCAN+rVV10": 0.11, "RPBE": 0.01}, "reaction_energy_eV": {"HSE06": 0.0, "HISS": 0.0, "LC-ωPBE": -0.08, "r²SCAN": 0.06, "r²SCAN+rVV10": 0.04, "RPBE": 0.11}, "eV over the neutral dangling bond alone and H₂ in the gas": {"start": {"HSE06": 0.42, "HISS": 0.38, "LC-ωPBE": 0.44, "r²SCAN": 0.36, "r²SCAN+rVV10": 0.24, "RPBE": 0.74}, "top": {"HSE06": 0.57, "HISS": 0.62, "LC-ωPBE": 0.64, "r²SCAN": 0.51, "r²SCAN+rVV10": 0.39, "RPBE": 0.87}, "end": {"HSE06": 0.42, "HISS": 0.38, "LC-ωPBE": 0.36, "r²SCAN": 0.41, "r²SCAN+rVV10": 0.29, "RPBE": 0.86}}, "eV over the neutral passivated site alone and a free H atom": {"start": {"HSE06": 0.35, "HISS": 0.33, "LC-ωPBE": 0.46, "r²SCAN": 0.1, "r²SCAN+rVV10": 0.04, "RPBE": 0.41}, "top": {"HSE06": 0.5, "HISS": 0.57, "LC-ωPBE": 0.66, "r²SCAN": 0.26, "r²SCAN+rVV10": 0.19, "RPBE": 0.53}, "end": {"HSE06": 0.35, "HISS": 0.33, "LC-ωPBE": 0.38, "r²SCAN": 0.16, "r²SCAN+rVV10": 0.08, "RPBE": 0.52}}, "reaction_energy_between_the_separated_parts_eV": {"HSE06": 0.07, "HISS": 0.05, "LC-ωPBE": -0.02, "r²SCAN": 0.25, "r²SCAN+rVV10": 0.21, "RPBE": 0.33}, "agreement_of_the_functionals": {"spread_of_the_barrier": "0.13 eV, or 87% of HSE06's barrier", "all_give_the_reaction_energy_one_sign": false}, "paths": {"HSE06": {"distance_along_it_angstrom": [0.0, 0.25, 0.47, 0.67, 0.9, 1.09, 1.32], "uncorrected_energy_eV": [0.0, 0.02, 0.08, 0.15, 0.05, 0.0, 0.0], "lengths_angstrom": {"C2–H283": [1.97, 1.81, 1.62, 1.35, 1.15, 1.12, 1.11], "H283–H284": [0.75, 0.76, 0.79, 0.92, 1.24, 1.44, 1.56]}}, "r²SCAN": {"distance_along_it_angstrom": [0.0, 0.25, 0.46, 0.67, 0.84, 1.02, 1.17], "uncorrected_energy_eV": [0.0, 0.02, 0.08, 0.16, 0.1, 0.06, 0.06], "lengths_angstrom": {"C2–H283": [1.96, 1.81, 1.62, 1.34, 1.17, 1.13, 1.12], "H283–H284": [0.75, 0.76, 0.79, 0.94, 1.16, 1.38, 1.46]}}}, "hydrogen's_vibrations_in_r²SCAN": {"moving_atoms_with_all_others_held": ["H283", "H284"], "harmonic_modes_per_cm": {"start": [319, 382, 482, 501, 580, 4127], "top": ["1007i", 379, 480, 1020, 1041, 1457], "end": [269, 354, 649, 956, 984, 2476], "H₂ in the gas": [4437]}, "zero_point_energy_to_add_eV": {"barrier": {"H": -0.125, "D": -0.088}, "top_over_H₂_in_the_gas": {"H": 0.0, "D": 0.0}, "reverse_barrier": {"H": -0.081, "D": -0.058}, "reaction_energy": {"H": -0.044, "D": -0.031}}}, "rates": {"about": "Estimates as (kT/h) exp(−barrier/kT), with any zero-point term above, and with no entropy or tunnelling. They are for atoms that already lie as at that end, so the supply of a reactant isn't in them. A barrier under 0.15 eV has none, nor has a path with no top between its ends, or an end that is held or that lies over a dip. The isotope ratio is from the harmonic partition functions of the modes above. An error of 0.1 eV is a factor of 18 at 125 °C, and of 6 at 400 °C.", "reverse at 125 °C": {"log10_per_second": {"HISS": 10.8, "LC-ωPBE": 10.4}, "spread_in_decades": 0.4, "rate_over_that_with_D_for_every_moving_H": 2.4}, "reverse at 400 °C": {"log10_per_second": {"HISS": 11.9, "LC-ωPBE": 11.7}, "spread_in_decades": 0.2, "rate_over_that_with_D_for_every_moving_H": 1.8}}, "electrons_in_HSE06": {"gap of 4H-SiC, eV": 3.13, "start": {"iao_charges": {"H283": -0.03, "H284": 0.04, "C2": -0.84}, "hirshfeld_spins": {"C2": 0.55}, "localised orbitals over the valence edge of 4H-SiC": [{"eV": -0.07, "spin": "up", "filling": 1.0, "largest_shares": {"C2": 0.18, "C32": 0.03, "C34": 0.03, "C31": 0.03}}, {"eV": 2.46, "spin": "down", "filling": 0.0, "largest_shares": {"C2": 0.47, "H283": 0.07}}]}, "top": {"iao_charges": {"H283": 0.07, "H284": 0.04, "C2": -0.91}, "hirshfeld_spins": {"H284": 0.34, "C2": 0.32, "H283": 0.08}, "localised orbitals over the valence edge of 4H-SiC": [{"eV": 0.3, "spin": "up", "filling": 1.0, "largest_shares": {"C2": 0.28, "H284": 0.28, "H283": 0.09}}, {"eV": 3.1, "spin": "down", "filling": 0.0, "largest_shares": {"H284": 0.32, "C2": 0.27, "H283": 0.1}}]}, "end": {"iao_charges": {"H283": 0.18, "H284": 0.01, "C2": -0.98}, "hirshfeld_spins": {"H284": 0.65}, "localised orbitals over the valence edge of 4H-SiC": [{"eV": -0.27, "spin": "up", "filling": 1.0, "largest_shares": {"H284": 0.21, "C2": 0.03}}]}}, "ends_in_HSE06": {"start": [{"atom": "H283", "bonds_angstrom": {"H284": 0.751}}, {"atom": "H284", "bonds_angstrom": {"H283": 0.751}}, {"atom": "C2", "bonds_angstrom": {"Si17": 1.838, "Si16": 1.845, "Si19": 1.846}, "bond_angles_degrees": [112.9, 116.3, 117.4]}], "end": [{"atom": "H283", "bonds_angstrom": {"C2": 1.11}}, {"atom": "H284", "bonds_angstrom": {}}, {"atom": "C2", "bonds_angstrom": {"H283": 1.11, "Si17": 1.857, "Si16": 1.87, "Si19": 1.87}, "bond_angles_degrees": [105.3, 107.7, 108.4, 109.3, 112.6, 113.1]}]}, "near_atoms_in_HSE06_angstrom": {"start": {"H284": [-0.05, 0.1, -0.31], "H283": [0.1, 0.01, 0.42], "C2": [0.22, -0.28, 2.37], "O260": [-0.45, 0.99, -2.15], "O266": [1.81, -1.74, -0.21], "O246": [-2.27, -1.27, -0.27], "O256": [-0.98, 2.44, 0.74], "O275": [1.68, 2.24, -1.1], "O251": [-0.44, -3.09, -0.23], "Si17": [-1.08, 0.93, 2.81], "Si212": [0.8, 2.01, -2.44], "Si206": [1.06, -3.05, 0.34], "Si19": [1.97, 0.25, 2.66], "Si16": [-0.22, -2.02, 2.81], "C3": [-0.72, 2.65, 2.15], "C13": [-2.76, 0.39, 2.21], "C7": [2.37, 1.98, 1.92], "C1": [-1.93, -2.54, 2.19], "C5": [3.26, -1.02, 2.07], "C11": [1.06, -3.19, 2.18], "C32": [-1.07, 0.96, 4.69], "C34": [1.95, 0.25, 4.59], "C31": [-0.22, -2.0, 4.7]}, "top, those over 0.1 Å from the start": {"H284": [0.0, 0.0, 0.0], "H283": [0.09, -0.15, 0.9], "C2": [0.21, -0.27, 2.24]}, "end, those over 0.1 Å from the start": {"H284": [0.07, -0.13, -0.44], "H283": [0.13, -0.26, 1.11], "C2": [0.21, -0.28, 2.21]}}, "run_times": ["r²SCAN relaxation in our DFT code (282 atoms): 48 s on 16 vCPUs (AMD EPYC).", "r²SCAN single point with a search for lower states in our DFT code, 5 runs (281 to 283 atoms): 100 to 236 s each on 16 vCPUs (AMD EPYC, Intel Xeon).", "sketches of the reaction's routes from a model of springs: 7 s on 2 vCPUs (Intel Xeon).", "searches for saddles and their ends with a learned potential, and not DFT (283 atoms): 25 s on one shared H100.", "r²SCAN single point in our DFT code, 3 runs (283 atoms): 74 to 196 s each on 16 vCPUs (Intel Xeon).", "r²SCAN relaxation of a reaction's end in our DFT code, 7 runs (281 to 283 atoms): 102 to 290 s each on 16 vCPUs (AMD EPYC, Intel Xeon).", "search of the reaction's routes with the learned potential PET-MAD (283 atoms): 943 s on 16 vCPUs (AMD EPYC).", "r²SCAN elastic band in our DFT code (283 atoms): 1,633 s on 16 vCPUs (AMD EPYC).", "HSE06 relaxation in our DFT code (282 atoms): 221 s on 16 vCPUs (AMD EPYC).", "HSE06 single point with a search for lower states in our DFT code, 5 runs (281 to 283 atoms): 29 to 33 s each on one H200.", "HSE06 relaxation of a reaction's end in our DFT code, 3 runs (281 to 283 atoms): 16 to 17 s each on one H200.", "HSE06 elastic band in our DFT code (283 atoms): 130 s on one H200.", "HISS single point with a search for lower states in our DFT code, 5 runs (281 to 283 atoms): 43 to 54 s each on one H200.", "RPBE single point with a search for lower states in our DFT code, 5 runs (281 to 283 atoms): 92 to 148 s each on 16 vCPUs (AMD EPYC, Intel Xeon).", "r²SCAN+rVV10 single point with a search for lower states in our DFT code, 5 runs (281 to 283 atoms): 80 to 170 s each on 16 vCPUs (AMD EPYC, Intel Xeon).", "LC-ωPBE single point with a search for lower states in our DFT code, 5 runs (281 to 283 atoms): 57 to 69 s each on one H200.", "r²SCAN displacements of hydrogen in our DFT code, 3 runs (283 atoms): 381 to 768 s each on 16 vCPUs (AMD EPYC, Intel Xeon)."]}